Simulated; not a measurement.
{"material": "Ti₂Pd on CdTe(001)", "family": "metallic compounds on III–V and II–VI semiconductors", "design": {"semiconductor": "CdTe", "face": "(001)", "contact": "Ti2Pd"}, "name": "Ti₂Pd on CdTe(001)", "semiconductor": "CdTe", "semiconductor_face": "(001)", "contact": "Ti2Pd", "contact_structure": "relaxed from COD 1522585", "contact_space_group": "I4/mmm", "spin": "none, so any magnetic order is left out", "terminating_element": null, "segregated_element": null, "method": "Periodic cells of alternating semiconductor and contact, each with two interfaces and its own orientation of the contact, which takes the strain. The learned potential PET-MAD chose each cell's endings and arrangement. Our DFT code then relaxed all but the semiconductor's middle in r²SCAN (PAW, 480 eV). A barrier joins r²SCAN's Fermi level to the bulk's HSE06 band edges through the electrostatic potential in that middle, with spin–orbit coupling in the valence edge. It and the interface energy are means of the cell's two interfaces. The interface energy is against the bulk semiconductor and the strained contact, whose strain energy is the learned potential's, at the chemical potentials given, which are in the middle of any range that is left free, and against the pure element for any added atoms. That with no reservoir has each cell at the potentials that favour it least, of those that the two crystals allow. A relaxation has settled once its forces are under 0.12 eV/Å and the next step promises under 0.03 eV, or once they are under 0.35 eV/Å and two steps have gained under 0.03 eV.", "check_against_measurements": {"summary": "This method failed its comparison with measurements on such contacts. Against 47 published barriers of cleanly laid contacts on III–V crystals, nearly all pure metals and two on an antimony-covered face, it was 0.30 eV off (root mean square), and 0.19 eV too low on average. The difference between two contacts on one crystal was 0.22 eV off, which is worse than the 0.17 eV of predicting none, though the difference between two semiconductors under one metal did beat that. These compounds, the ordered alloys and interface energies are unchecked. So these values are this method's, and aren't known to be a real contact's.", "properties": {}}, "notes": ["every interface is clean and at 0 K; the search lets the outer 3 to 4 Å of each crystal mix, which for a reactive metal can take up most or all of the contact, as that may be only 11 Å thick", "the search is short and can miss the lowest arrangement, and the barriers have no image lowering or band bending", "the k-mesh is shifted to leave out the zone's centre, so states at a band's very edge aren't sampled; a negative barrier means that the Fermi level lies in the band, and its size is rough", "VASP supplied the band edges' small steps from the k-mesh to the true extrema, and the spin–orbit shift", "the comparison with measurements above has no II–VI crystal; in a separate one, electron barriers on ZnS, ZnTe and CdTe were nearly 0.4 eV too low"], "caution": "Some of these results are doubtful; see the notes after them.", "electron_barrier_eV": 0.16, "hole_barrier_eV": 1.09, "hse06_band_gap_eV": 1.24, "interface_energy_J_per_m2": 0.55, "interface_energy_with_no_reservoir_J_per_m2": 1.06, "values_are": "means over the cells", "cells_without_a_result": 0, "barrier_standard_error_eV": 0.14, "barrier_standard_error_is": "from the difference between a cell's two interfaces", "chemical_potentials_against_the_elements_eV": {"Cd": -0.57, "Te": -0.57, "Ti": -0.35, "Pd": -0.7}, "cells": [{"contact_face": "(001)", "contact_strains_percent": [-0.3, -0.3], "area_angstrom2": 86.1, "formula": "Cd28Pd28Te33Ti54", "electron_barrier_eV": 0.25, "hole_barrier_eV": 0.99, "interface_energy_J_per_m2": 0.5, "rough_electron_barriers_at_the_semiconductors_upper_and_lower_faces_from_the_field_in_its_middle_eV": [0.48, 0.03], "k_mesh": [4, 4, 1], "largest_force_eV_per_angstrom": 0.104, "relaxation_settled": true, "thickest_mixed_layer_angstrom": 0.0, "contact_atoms": 82, "contact_atoms_over_3.6_angstrom_from_the_semiconductors": 53, "structure_from_the_learned_potential": {"lattice_angstrom": [[9.278, 0.0, 0.0], [0.0, 9.278, 0.0], [2.485, 2.08, 39.577]], "species": ["Ti", "Ti", "Ti", "Ti", "Ti", "Ti", "Ti", "Ti", "Ti", "Pd", "Pd", "Pd", "Pd", "Te", "Te", "Te", "Te", "Te", "Cd", "Cd", "Cd", "Cd", "Te", "Te", "Te", "Te", "Cd", "Cd", "Cd", "Cd", "Te", "Te", "Te", "Te", "Cd", "Cd", "Cd", "Cd", "Te", "Te", "Te", "Te", "Cd", "Cd", "Cd", "Cd", "Te", "Te", "Te", "Te", "Cd", "Cd", "Cd", "Cd", "Te", "Te", "Te", "Te", "Cd", "Cd", "Cd", "Cd", "Te", "Te", "Te", "Te", "Cd", "Cd", "Cd", "Cd", "Te", "Te", "Te", "Te", "Pd", "Pd", "Pd", "Pd", "Pd", "Pd", "Ti", "Ti", "Ti", "Ti", "Ti", "Ti", "Ti", "Ti", "Ti", "Ti", "Ti", "Ti", "Ti", "Ti", "Ti", "Ti", "Ti", "Ti", "Pd", "Pd", "Pd", "Pd", "Pd", "Pd", "Pd", "Pd", "Pd", "Ti", "Ti", "Ti", "Ti", "Ti", "Ti", "Ti", "Ti", "Ti", "Ti", "Ti", "Ti", "Ti", "Ti", "Ti", "Ti", "Ti", "Ti", "Pd", "Pd", "Pd", "Pd", "Pd", "Pd", "Pd", "Pd", "Pd", "Ti", "Ti", "Ti", "Ti", "Ti", "Ti", "Ti", "Ti", "Ti"], "cartesian_positions_angstrom": [[3.116, 6.627, -14.049], [6.193, 6.631, -14.054], [3.129, 3.572, -14.045], [6.181, 3.567, -14.049], [3.043, 0.441, -13.89], [6.264, 0.439, -13.897], [9.293, 3.512, -13.868], [9.293, 6.723, -13.867], [9.292, 0.469, -13.549], [4.652, 8.214, -12.495], [4.655, 1.904, -12.498], [7.797, 5.116, -12.457], [1.498, 5.118, -12.456], [4.664, 5.098, -12.146], [1.872, 2.305, -11.869], [7.44, 2.301, -11.871], [1.837, 7.934, -11.816], [7.478, 7.936, -11.82], [4.661, 0.353, -10.212], [9.285, 4.641, -10.196], [9.28, 9.058, -9.61], [4.65, 4.807, -9.346], [9.286, 2.295, -8.334], [4.646, 2.336, -8.149], [4.648, 7.32, -8.216], [9.289, 6.689, -8.13], [7.055, 2.313, -6.546], [6.938, 6.963, -6.532], [2.242, 2.312, -6.546], [2.364, 6.963, -6.531], [6.959, 4.639, -4.92], [6.959, 9.278, -4.92], [2.32, 4.639, -4.92], [2.32, 9.278, -4.92], [0.0, 0.0, -3.28], [0.0, 4.639, -3.28], [4.639, 0.0, -3.28], [4.639, 4.639, -3.28], [0.0, 2.32, -1.64], [0.0, 6.959, -1.64], [4.639, 2.32, -1.64], [4.639, 6.959, -1.64], [2.32, 6.959, 0.0], [2.32, 2.32, 0.0], [6.959, 6.959, 0.0], [6.959, 2.32, 0.0], [2.32, 9.278, 1.64], [2.32, 4.639, 1.64], [6.959, 9.278, 1.64], [6.959, 4.639, 1.64], [4.639, 4.639, 3.28], [4.639, 0.0, 3.28], [9.278, 4.639, 3.28], [9.278, 0.0, 3.28], [4.639, 6.959, 4.92], [4.639, 2.32, 4.92], [9.278, 6.959, 4.92], [9.278, 2.32, 4.92], [6.946, 2.113, 6.525], [6.975, 7.034, 6.564], [2.342, 2.407, 6.51], [2.308, 7.05, 6.611], [7.193, 4.539, 8.003], [2.109, 0.169, 8.202], [2.297, 4.642, 8.252], [6.724, -0.041, 8.352], [4.812, 4.404, 9.392], [9.017, 0.698, 9.959], [4.246, 9.133, 10.042], [9.186, 4.213, 10.04], [0.831, 7.157, 10.788], [5.882, 2.31, 11.669], [5.646, 5.932, 11.766], [2.31, 2.487, 11.786], [8.681, 2.492, 12.162], [2.582, 8.746, 12.367], [5.56, 8.768, 12.397], [2.515, 5.661, 12.383], [8.594, 5.572, 12.403], [8.655, 8.785, 12.456], [4.132, 4.044, 13.683], [7.074, 4.051, 13.795], [4.066, 1.075, 13.801], [0.949, 4.06, 13.767], [0.95, 7.174, 13.807], [4.075, 7.17, 13.826], [0.956, 1.014, 13.848], [7.133, 1.025, 13.904], [7.123, 7.184, 13.895], [8.698, 8.726, 15.583], [8.673, 5.601, 15.527], [8.694, 2.57, 15.57], [5.571, 8.738, 15.584], [5.571, 5.6, 15.659], [5.57, 2.578, 15.678], [2.515, 8.748, 15.542], [2.534, 5.582, 15.493], [2.526, 2.576, 15.638], [7.158, 0.985, 17.218], [7.161, 7.178, 17.192], [7.177, 4.112, 17.262], [4.035, 0.972, 17.256], [4.01, 7.178, 17.205], [4.014, 4.131, 17.326], [0.954, 0.986, 17.213], [0.971, 7.149, 17.157], [0.95, 4.134, 17.231], [8.69, 8.702, 18.862], [8.688, 5.664, 18.88], [8.684, 2.537, 18.854], [5.607, 8.704, 18.856], [5.608, 5.661, 18.881], [5.609, 2.54, 18.857], [2.48, 8.7, 18.854], [2.48, 5.668, 18.875], [2.484, 2.538, 18.847], [7.141, 0.983, 20.597], [7.141, 7.186, 20.634], [7.143, 4.096, 20.601], [4.048, 0.988, 20.536], [4.052, 7.186, 20.61], [4.048, 4.094, 20.546], [0.95, 0.99, 20.552], [0.944, 7.186, 20.633], [0.948, 4.092, 20.56], [5.569, 2.541, 22.206], [5.522, 8.797, 22.256], [5.524, 5.572, 22.254], [2.506, 2.544, 22.056], [2.504, 8.754, 22.216], [2.504, 5.617, 22.219], [8.703, 2.54, 22.218], [8.752, 8.798, 22.265], [8.75, 5.571, 22.264], [7.134, 1.031, 23.899], [7.136, 7.182, 23.691], [7.135, 4.036, 23.895], [3.971, 1.07, 23.87], [3.998, 7.184, 23.911], [3.976, 4.018, 23.875], [1.03, 1.068, 23.868], [1.003, 7.183, 23.912], [1.028, 4.016, 23.874]]}, "structure_relaxed_in_r2scan": {"lattice_angstrom": [[9.278, 0.0, 0.0], [0.0, 9.278, 0.0], [2.49, 2.108, 39.676]], "species": ["Ti", "Ti", "Ti", "Ti", "Ti", "Ti", "Ti", "Ti", "Ti", "Pd", "Pd", "Pd", "Pd", "Te", "Te", "Te", "Te", "Te", "Cd", "Cd", "Cd", "Cd", "Te", "Te", "Te", "Te", "Cd", "Cd", "Cd", "Cd", "Te", "Te", "Te", "Te", "Cd", "Cd", "Cd", "Cd", "Te", "Te", "Te", "Te", "Cd", "Cd", "Cd", "Cd", "Te", "Te", "Te", "Te", "Cd", "Cd", "Cd", "Cd", "Te", "Te", "Te", "Te", "Cd", "Cd", "Cd", "Cd", "Te", "Te", "Te", "Te", "Cd", "Cd", "Cd", "Cd", "Te", "Te", "Te", "Te", "Pd", "Pd", "Pd", "Pd", "Pd", "Pd", "Ti", "Ti", "Ti", "Ti", "Ti", "Ti", "Ti", "Ti", "Ti", "Ti", "Ti", "Ti", "Ti", "Ti", "Ti", "Ti", "Ti", "Ti", "Pd", "Pd", "Pd", "Pd", "Pd", "Pd", "Pd", "Pd", "Pd", "Ti", "Ti", "Ti", "Ti", "Ti", "Ti", "Ti", "Ti", "Ti", "Ti", "Ti", "Ti", "Ti", "Ti", "Ti", "Ti", "Ti", "Ti", "Pd", "Pd", "Pd", "Pd", "Pd", "Pd", "Pd", "Pd", "Pd", "Ti", "Ti", "Ti", "Ti", "Ti", "Ti", "Ti", "Ti", "Ti"], "cartesian_positions_angstrom": [[3.122, 6.596, -14.104], [6.192, 6.597, -14.106], [3.146, 3.554, -14.122], [6.166, 3.553, -14.123], [3.064, 0.387, -13.935], [6.247, 0.387, -13.938], [9.295, 3.523, -13.894], [9.294, 6.682, -13.886], [9.296, 0.406, -13.598], [4.658, 8.198, -12.576], [4.656, 1.864, -12.586], [7.801, 5.096, -12.527], [1.508, 5.096, -12.527], [4.657, 5.04, -12.168], [1.826, 2.205, -12.065], [7.486, 2.205, -12.069], [1.8, 7.927, -11.906], [7.511, 7.927, -11.909], [4.645, 0.349, -10.274], [9.292, 4.713, -10.243], [9.293, 9.033, -9.662], [4.646, 4.792, -9.376], [9.283, 2.287, -8.371], [4.642, 2.323, -8.147], [4.642, 7.303, -8.23], [9.282, 6.708, -8.094], [7.06, 2.314, -6.571], [6.913, 6.963, -6.54], [2.226, 2.314, -6.57], [2.372, 6.963, -6.539], [6.959, 4.639, -4.92], [6.959, 9.278, -4.92], [2.32, 4.639, -4.92], [2.32, 9.278, -4.92], [0.0, 0.0, -3.28], [0.0, 4.639, -3.28], [4.639, 0.0, -3.28], [4.639, 4.639, -3.28], [0.0, 2.32, -1.64], [0.0, 6.959, -1.64], [4.639, 2.32, -1.64], [4.639, 6.959, -1.64], [2.32, 6.959, 0.0], [2.32, 2.32, 0.0], [6.959, 6.959, 0.0], [6.959, 2.32, 0.0], [2.32, 9.278, 1.64], [2.32, 4.639, 1.64], [6.959, 9.278, 1.64], [6.959, 4.639, 1.64], [4.639, 4.639, 3.28], [4.639, 0.0, 3.28], [9.278, 4.639, 3.28], [9.278, 0.0, 3.28], [4.639, 6.959, 4.92], [4.639, 2.32, 4.92], [9.278, 6.959, 4.92], [9.278, 2.32, 4.92], [6.945, 2.14, 6.556], [6.971, 7.063, 6.581], [2.346, 2.413, 6.504], [2.311, 7.031, 6.624], [7.176, 4.575, 8.015], [2.093, 0.178, 8.165], [2.271, 4.615, 8.268], [6.724, -0.026, 8.364], [4.79, 4.382, 9.41], [9.016, 0.815, 10.006], [4.188, 9.099, 10.042], [9.136, 4.079, 10.105], [0.874, 7.139, 10.68], [5.867, 2.347, 11.717], [5.632, 5.91, 11.792], [2.435, 2.564, 12.155], [8.632, 2.452, 12.268], [2.546, 8.66, 12.382], [5.556, 8.72, 12.369], [2.458, 5.692, 12.43], [8.648, 5.679, 12.388], [8.699, 8.674, 12.42], [4.212, 4.11, 13.681], [7.098, 4.069, 13.767], [4.131, 1.0, 13.78], [0.874, 4.124, 13.79], [0.956, 7.178, 13.907], [4.071, 7.178, 13.853], [0.914, 0.939, 13.85], [7.143, 0.976, 13.891], [7.121, 7.169, 13.929], [8.685, 8.72, 15.619], [8.665, 5.601, 15.585], [8.678, 2.548, 15.543], [5.586, 8.735, 15.615], [5.585, 5.6, 15.67], [5.593, 2.554, 15.64], [2.528, 8.745, 15.571], [2.537, 5.584, 15.518], [2.534, 2.568, 15.462], [7.154, 1.002, 17.245], [7.149, 7.171, 17.255], [7.158, 4.076, 17.289], [4.027, 1.025, 17.247], [4.035, 7.166, 17.236], [4.019, 4.069, 17.291], [0.982, 1.026, 17.203], [0.979, 7.156, 17.206], [0.978, 4.065, 17.202], [8.698, 8.72, 18.894], [8.696, 5.635, 18.9], [8.693, 2.536, 18.892], [5.601, 8.72, 18.897], [5.603, 5.634, 18.915], [5.607, 2.537, 18.898], [2.501, 8.72, 18.88], [2.498, 5.637, 18.883], [2.494, 2.537, 18.893], [7.144, 0.989, 20.604], [7.149, 7.176, 20.604], [7.146, 4.086, 20.615], [4.049, 0.991, 20.572], [4.05, 7.174, 20.604], [4.05, 4.087, 20.579], [0.961, 0.99, 20.576], [0.959, 7.172, 20.607], [0.959, 4.089, 20.586], [5.549, 2.537, 22.255], [5.551, 8.754, 22.27], [5.545, 5.59, 22.286], [2.506, 2.554, 22.156], [2.508, 8.753, 22.216], [2.507, 5.591, 22.253], [8.74, 2.537, 22.251], [8.735, 8.76, 22.265], [8.744, 5.586, 22.285], [7.143, 1.018, 23.916], [7.145, 7.179, 23.762], [7.142, 4.032, 23.924], [4.004, 1.029, 23.918], [4.002, 7.186, 23.941], [4.0, 4.045, 23.968], [1.013, 1.029, 23.915], [1.013, 7.186, 23.937], [1.014, 4.045, 23.966]]}}, {"contact_face": "(001)", "contact_strains_percent": [-5.4, -5.4], "area_angstrom2": 43.0, "formula": "Cd14Pd12Te18Ti25", "electron_barrier_eV": -0.05, "hole_barrier_eV": 1.29, "interface_energy_J_per_m2": 0.53, "rough_electron_barriers_at_the_semiconductors_upper_and_lower_faces_from_the_field_in_its_middle_eV": [-0.16, 0.07], "k_mesh": [4, 4, 1], "largest_force_eV_per_angstrom": 0.102, "relaxation_settled": true, "thickest_mixed_layer_angstrom": 0.0, "contact_atoms": 37, "contact_atoms_over_3.6_angstrom_from_the_semiconductors": 25, "structure_from_the_learned_potential": {"lattice_angstrom": [[4.639, 4.639, 0.0], [-4.639, 4.639, 0.0], [-2.479, -1.044, 38.986]], "species": ["Pd", "Pd", "Pd", "Pd", "Pd", "Ti", "Ti", "Ti", "Ti", "Ti", "Te", "Te", "Te", "Cd", "Cd", "Te", "Te", "Cd", "Cd", "Te", "Te", "Cd", "Cd", "Te", "Te", "Cd", "Cd", "Te", "Te", "Cd", "Cd", "Te", "Te", "Cd", "Cd", "Te", "Te", "Cd", "Cd", "Te", "Te", "Te", "Pd", "Pd", "Ti", "Ti", "Ti", "Ti", "Ti", "Ti", "Ti", "Ti", "Ti", "Ti", "Pd", "Pd", "Pd", "Pd", "Pd", "Ti", "Ti", "Ti", "Ti", "Ti", "Ti", "Ti", "Ti", "Ti", "Ti"], "cartesian_positions_angstrom": [[0.125, 7.989, -15.575], [-0.757, 5.228, -15.56], [2.007, 4.284, -15.503], [-1.703, 2.398, -15.456], [1.077, 1.53, -15.452], [-2.626, 4.277, -13.888], [1.002, 6.074, -13.626], [3.869, 5.218, -13.609], [0.156, 3.351, -13.597], [-1.654, 7.15, -13.578], [0.588, 8.071, -11.805], [-1.232, 5.117, -11.779], [2.014, 4.349, -11.649], [-0.118, 1.828, -11.106], [0.113, 4.798, -9.082], [0.016, 2.18, -8.266], [0.014, 7.337, -8.175], [-2.359, 2.309, -6.548], [2.416, 2.295, -6.542], [-2.32, 4.639, -4.92], [2.32, 4.639, -4.92], [4.639, 4.639, -3.28], [0.0, 4.639, -3.28], [0.0, 2.32, -1.64], [0.0, 6.959, -1.64], [2.32, 6.959, 0.0], [2.32, 2.32, 0.0], [-2.32, 4.639, 1.64], [2.32, 4.639, 1.64], [4.639, 4.639, 3.28], [0.0, 4.639, 3.28], [0.0, 2.32, 4.92], [0.0, 6.959, 4.92], [2.321, 6.956, 6.54], [2.321, 2.32, 6.516], [-2.439, 4.655, 8.209], [2.434, 4.622, 8.214], [-0.001, 4.641, 9.537], [0.002, 0.008, 10.124], [0.784, 6.126, 12.049], [-0.81, 3.147, 12.043], [2.308, 2.314, 12.088], [3.288, 5.076, 12.435], [-3.308, 4.206, 12.441], [1.349, 4.148, 14.172], [-1.362, 5.125, 14.168], [-0.484, 7.86, 14.222], [0.462, 1.419, 14.226], [2.311, 6.956, 14.321], [0.44, 6.016, 16.182], [-0.462, 3.26, 16.183], [3.232, 5.076, 16.126], [2.311, 2.316, 16.175], [-3.253, 4.199, 16.12], [-0.472, 7.891, 17.975], [-1.409, 5.1, 18.012], [2.308, 6.959, 17.928], [1.386, 4.17, 18.005], [0.455, 1.382, 17.974], [0.462, 6.036, 19.782], [-0.481, 3.231, 19.789], [3.236, 5.106, 19.78], [2.307, 2.313, 19.804], [-3.259, 4.16, 19.8], [-0.474, 7.881, 21.69], [-1.383, 5.093, 21.684], [2.304, 6.944, 21.71], [1.386, 4.182, 21.69], [0.432, 1.384, 21.694]]}, "structure_relaxed_in_r2scan": {"lattice_angstrom": [[4.639, 4.639, 0.0], [-4.639, 4.639, 0.0], [-2.474, -1.039, 39.008]], "species": ["Pd", "Pd", "Pd", "Pd", "Pd", "Ti", "Ti", "Ti", "Ti", "Ti", "Te", "Te", "Te", "Cd", "Cd", "Te", "Te", "Cd", "Cd", "Te", "Te", "Cd", "Cd", "Te", "Te", "Cd", "Cd", "Te", "Te", "Cd", "Cd", "Te", "Te", "Cd", "Cd", "Te", "Te", "Cd", "Cd", "Te", "Te", "Te", "Pd", "Pd", "Ti", "Ti", "Ti", "Ti", "Ti", "Ti", "Ti", "Ti", "Ti", "Ti", "Pd", "Pd", "Pd", "Pd", "Pd", "Ti", "Ti", "Ti", "Ti", "Ti", "Ti", "Ti", "Ti", "Ti", "Ti"], "cartesian_positions_angstrom": [[0.119, 7.989, -15.598], [-0.758, 5.219, -15.579], [2.003, 4.276, -15.5], [-1.706, 2.386, -15.446], [1.063, 1.53, -15.436], [-2.634, 4.274, -13.89], [0.984, 6.058, -13.645], [3.859, 5.211, -13.617], [0.16, 3.342, -13.614], [-1.659, 7.158, -13.591], [0.588, 8.062, -11.823], [-1.22, 5.102, -11.806], [2.025, 4.36, -11.658], [-0.126, 1.855, -11.15], [0.113, 4.801, -9.097], [0.018, 2.186, -8.258], [0.022, 7.338, -8.165], [-2.356, 2.311, -6.561], [2.409, 2.299, -6.559], [-2.32, 4.639, -4.92], [2.32, 4.639, -4.92], [4.639, 4.639, -3.28], [0.0, 4.639, -3.28], [0.0, 2.32, -1.64], [0.0, 6.959, -1.64], [2.32, 6.959, 0.0], [2.32, 2.32, 0.0], [-2.32, 4.639, 1.64], [2.32, 4.639, 1.64], [4.639, 4.639, 3.28], [0.0, 4.639, 3.28], [0.0, 2.32, 4.92], [0.0, 6.959, 4.92], [2.32, 6.958, 6.556], [2.32, 2.318, 6.531], [-2.43, 4.657, 8.195], [2.425, 4.62, 8.195], [-0.003, 4.639, 9.563], [-0.005, -0.001, 10.172], [0.774, 6.148, 12.038], [-0.796, 3.121, 12.034], [2.31, 2.318, 12.141], [3.281, 5.053, 12.515], [-3.304, 4.216, 12.516], [1.317, 4.14, 14.148], [-1.337, 5.13, 14.144], [-0.475, 7.844, 14.229], [0.458, 1.428, 14.223], [2.309, 6.954, 14.33], [0.437, 6.01, 16.164], [-0.461, 3.26, 16.163], [3.231, 5.066, 16.085], [2.307, 2.312, 16.144], [-3.248, 4.207, 16.086], [-0.472, 7.89, 17.962], [-1.413, 5.101, 18.019], [2.31, 6.958, 17.887], [1.385, 4.164, 18.005], [0.455, 1.378, 17.966], [0.465, 6.036, 19.807], [-0.486, 3.231, 19.828], [3.236, 5.109, 19.792], [2.305, 2.314, 19.853], [-3.256, 4.158, 19.842], [-0.476, 7.887, 21.704], [-1.381, 5.091, 21.702], [2.303, 6.942, 21.737], [1.386, 4.18, 21.701], [0.43, 1.386, 21.711]]}}, {"contact_face": "(001)", "contact_strains_percent": [5.8, 5.8], "area_angstrom2": 43.0, "formula": "Cd13Pd13Te16Ti32", "electron_barrier_eV": 0.27, "hole_barrier_eV": 0.97, "interface_energy_J_per_m2": 0.61, "rough_electron_barriers_at_the_semiconductors_upper_and_lower_faces_from_the_field_in_its_middle_eV": [0.6, -0.07], "k_mesh": [4, 4, 1], "largest_force_eV_per_angstrom": 0.1, "relaxation_settled": true, "thickest_mixed_layer_angstrom": 0.0, "contact_atoms": 45, "contact_atoms_over_3.6_angstrom_from_the_semiconductors": 32, "structure_from_the_learned_potential": {"lattice_angstrom": [[4.639, 4.639, 0.0], [-4.639, 4.639, 0.0], [-0.015, -4.301, 41.172]], "species": ["Pd", "Pd", "Pd", "Pd", "Ti", "Ti", "Ti", "Ti", "Ti", "Ti", "Ti", "Ti", "Pd", "Te", "Te", "Cd", "Cd", "Te", "Te", "Cd", "Cd", "Te", "Te", "Cd", "Cd", "Te", "Te", "Cd", "Cd", "Te", "Te", "Cd", "Cd", "Te", "Te", "Cd", "Cd", "Te", "Te", "Cd", "Te", "Te", "Ti", "Ti", "Ti", "Ti", "Ti", "Ti", "Ti", "Ti", "Pd", "Pd", "Pd", "Pd", "Ti", "Ti", "Ti", "Ti", "Ti", "Ti", "Ti", "Ti", "Pd", "Pd", "Pd", "Pd", "Ti", "Ti", "Ti", "Ti", "Ti", "Ti", "Ti", "Ti"], "cartesian_positions_angstrom": [[2.334, 6.601, -15.855], [-2.341, 6.587, -15.856], [0.011, 4.278, -15.859], [0.026, 8.953, -15.854], [0.0, 6.591, -14.369], [2.314, 4.279, -14.348], [-2.295, 4.283, -14.334], [0.005, 1.982, -14.312], [0.006, 8.871, -12.815], [2.268, 6.6, -12.776], [-2.257, 6.608, -12.764], [0.013, 4.35, -12.734], [0.012, 6.632, -11.307], [-2.354, 4.281, -11.149], [2.367, 4.291, -11.133], [0.003, 1.893, -11.013], [-0.004, 4.697, -9.008], [0.005, 7.3, -8.261], [0.007, 2.108, -8.136], [-2.4, 2.311, -6.534], [2.416, 2.312, -6.532], [-2.32, 4.639, -4.92], [2.32, 4.639, -4.92], [4.639, 4.639, -3.28], [0.0, 4.639, -3.28], [0.0, 2.32, -1.64], [0.0, 6.959, -1.64], [2.32, 6.959, 0.0], [2.32, 2.32, 0.0], [-2.32, 4.639, 1.64], [2.32, 4.639, 1.64], [4.639, 4.639, 3.28], [0.0, 4.639, 3.28], [0.0, 2.32, 4.92], [0.0, 6.959, 4.92], [2.321, 6.954, 6.566], [2.322, 2.316, 6.565], [2.621, 4.636, 8.233], [-2.63, 4.636, 8.232], [-0.004, 4.627, 8.588], [-0.014, 2.301, 11.356], [-0.014, 6.938, 11.357], [2.308, 6.944, 12.9], [-4.641, 4.621, 12.9], [2.307, 2.305, 12.9], [-0.002, 4.62, 12.907], [-0.015, 6.94, 14.486], [-0.014, 2.3, 14.488], [-2.321, 4.626, 14.546], [2.32, 4.626, 14.547], [2.291, 6.955, 16.026], [0.01, 9.248, 16.028], [2.296, 2.314, 16.026], [0.009, 4.613, 16.027], [-0.016, 2.299, 17.527], [-2.322, 4.627, 17.539], [2.316, 4.627, 17.539], [-0.016, 6.937, 17.528], [2.308, 6.944, 19.16], [4.632, 4.623, 19.16], [-0.007, 4.623, 19.16], [2.308, 2.305, 19.16], [-0.012, 6.947, 20.674], [2.318, 4.625, 20.672], [-2.327, 4.624, 20.672], [-0.012, 2.302, 20.673], [2.31, 6.942, 22.178], [4.633, 4.624, 22.182], [-0.008, 4.622, 22.172], [2.307, 2.301, 22.177], [-0.014, 6.942, 23.81], [2.31, 4.619, 23.805], [-2.318, 4.621, 23.809], [-0.012, 2.314, 23.813]]}, "structure_relaxed_in_r2scan": {"lattice_angstrom": [[4.639, 4.639, 0.0], [-4.639, 4.639, 0.0], [-0.028, -4.301, 41.295]], "species": ["Pd", "Pd", "Pd", "Pd", "Ti", "Ti", "Ti", "Ti", "Ti", "Ti", "Ti", "Ti", "Pd", "Te", "Te", "Cd", "Cd", "Te", "Te", "Cd", "Cd", "Te", "Te", "Cd", "Cd", "Te", "Te", "Cd", "Cd", "Te", "Te", "Cd", "Cd", "Te", "Te", "Cd", "Cd", "Te", "Te", "Cd", "Te", "Te", "Ti", "Ti", "Ti", "Ti", "Ti", "Ti", "Ti", "Ti", "Pd", "Pd", "Pd", "Pd", "Ti", "Ti", "Ti", "Ti", "Ti", "Ti", "Ti", "Ti", "Pd", "Pd", "Pd", "Pd", "Ti", "Ti", "Ti", "Ti", "Ti", "Ti", "Ti", "Ti"], "cartesian_positions_angstrom": [[2.353, 6.77, -15.94], [-2.396, 6.5, -15.945], [-0.079, 4.2, -15.945], [0.189, 8.942, -15.944], [0.002, 6.592, -14.471], [2.347, 4.294, -14.602], [-2.293, 4.297, -14.289], [0.003, 1.949, -14.404], [-0.097, 8.851, -12.821], [2.272, 6.492, -12.818], [-2.259, 6.739, -12.81], [0.144, 4.325, -12.819], [0.016, 6.603, -11.401], [-2.284, 4.289, -11.254], [2.31, 4.304, -10.824], [0.006, 1.891, -10.981], [0.019, 4.725, -8.922], [-0.005, 7.333, -8.248], [-0.032, 2.12, -8.095], [-2.446, 2.308, -6.529], [2.403, 2.314, -6.547], [-2.32, 4.639, -4.92], [2.32, 4.639, -4.92], [4.639, 4.639, -3.28], [0.0, 4.639, -3.28], [0.0, 2.32, -1.64], [0.0, 6.959, -1.64], [2.32, 6.959, 0.0], [2.32, 2.32, 0.0], [-2.32, 4.639, 1.64], [2.32, 4.639, 1.64], [4.639, 4.639, 3.28], [0.0, 4.639, 3.28], [0.0, 2.32, 4.92], [0.0, 6.959, 4.92], [2.32, 6.952, 6.576], [2.32, 2.314, 6.576], [2.622, 4.632, 8.241], [-2.62, 4.633, 8.241], [0.001, 4.631, 8.655], [-0.018, 2.307, 11.364], [-0.018, 6.932, 11.363], [2.303, 6.956, 12.888], [-4.624, 4.62, 12.881], [2.303, 2.315, 12.889], [0.013, 4.619, 12.899], [-0.033, 6.931, 14.454], [-0.033, 2.289, 14.459], [-2.287, 4.647, 14.536], [2.359, 4.648, 14.529], [2.213, 6.989, 16.003], [0.081, 9.208, 16.002], [2.223, 2.357, 16.003], [0.088, 4.578, 16.004], [-0.049, 2.284, 17.528], [-2.296, 4.638, 17.56], [2.343, 4.64, 17.559], [-0.051, 6.918, 17.531], [2.279, 6.952, 19.156], [4.654, 4.608, 19.154], [0.017, 4.609, 19.158], [2.28, 2.316, 19.156], [-0.075, 6.914, 20.674], [2.373, 4.649, 20.684], [-2.271, 4.648, 20.683], [-0.077, 2.272, 20.677], [2.29, 6.968, 22.2], [4.668, 4.616, 22.2], [-0.005, 4.601, 22.2], [2.275, 2.296, 22.198], [-0.034, 6.921, 23.81], [2.33, 4.638, 23.775], [-2.32, 4.63, 23.842], [-0.024, 2.294, 23.844]]}}], "notes_on_the_results": {"notes": ["in cells 1, 2 and 3 the two interfaces together are rich in the semiconductor's anions, as the search could choose among a face's endings and add atoms; a real contact with fewer to draw on could have another barrier", "at electron barriers under 0.12 eV the Fermi level is inside r²SCAN's own conduction band, whose electrons may hold the barrier up", "the search could add or remove atoms at the chemical potentials given, as if from a reservoir, and the interface energy includes what that gained; had the two crystals been their only source, with pure elements left over, the same cells would give 1.06 J/m², or less if those elements reacted in turn", "the calculated gap is 0.2 to 0.4 eV narrower than the measured one"]}, "run_times": ["structure search with the learned potential PET-MAD, 3 runs (69 to 143 atoms): 474 to 684 s each on 16 vCPUs (AMD EPYC).", "r²SCAN relaxation in our DFT code, 3 runs (69 to 143 atoms): 48 to 478 s each on 16 vCPUs (AMD EPYC).", "r²SCAN single point in our DFT code (143 atoms): 532 s on 60 vCPUs (AMD EPYC).", "r²SCAN single point in our DFT code, 2 runs (69 to 74 atoms): 76 to 96 s each on 16 vCPUs (AMD EPYC)."]}